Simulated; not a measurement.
{"formula": "Ba14Rh3Au6", "space_group": "Cm", "property": "electric field gradients and quadrupole couplings", "method": {"name": "r²SCAN", "program": "dft", "known_error": "These runs use's own PAW data, which differ from the ground state's."}, "notes": ["The gradients are for atoms at rest. Vzz is the tensor's principal value of largest size. A coupling is the size of eQVzz/h, for the isotope's tabulated quadrupole moment Q (Stone, IAEA, INDC(NDS)-0833, 2021). A site's number counts its element's sites in the structure's order.", "Spin–orbit coupling is left out, which can move the gradients at and beside Au. In our tests it moved some heavy elements' by next to nothing, and Bi's in Bi₂Se₃ by over half."], "caution": "Some of these results are doubtful; see the notes after them.", "structure": {"cell": {"a": 19.941, "b": 11.322, "c": 7.864, "beta": 90.47}, "sites": [["Ba", "2a", 0, 0, 0], ["Ba", "2a", 0.056, 0, 0.4906], ["Ba", "2a", 0.2007, 0, 0.9068], ["Ba", "2a", 0.4115, 0, 0.1158], ["Ba", "2a", 0.6475, 0, 0.6467], ["Ba", "2a", 0.8537, 0, 0.4181], ["Ba", "4b", 0.092, 0.3127, 0.1199], ["Ba", "4b", 0.2457, 0.1767, 0.4389], ["Ba", "4b", 0.3103, 0.3233, 0.9497], ["Ba", "4b", 0.463, 0.1921, 0.6483], ["Rh", "2a", 0.168, 0, 0.2607], ["Rh", "2a", 0.5281, 0, 0.8811], ["Rh", "2a", 0.8875, 0, 0.7703], ["Au", "2a", 0.3393, 0, 0.7106], ["Au", "2a", 0.716, 0, 0.2143], ["Au", "4b", 0.1217, 0.2173, 0.7276], ["Au", "4b", 0.4359, 0.2828, 0.2413]], "relaxed_in": "r²SCAN", "starting_structure": "a calculated one from the Alexandria database"}, "values": {"sites": {"Ba1": {"Vzz_1e21_V_per_m2": -1.14, "asymmetry": 0.8, "isotope": "137Ba", "quadrupole_coupling_size_MHz": 6.52, "highest_NQR_line_MHz": 3.59}, "Ba2": {"Vzz_1e21_V_per_m2": 2.31, "asymmetry": 0.88, "isotope": "137Ba", "quadrupole_coupling_size_MHz": 13.2, "highest_NQR_line_MHz": 7.39}, "Ba3": {"Vzz_1e21_V_per_m2": 2.43, "asymmetry": 0.23, "isotope": "137Ba", "quadrupole_coupling_size_MHz": 13.9, "highest_NQR_line_MHz": 7.0}, "Ba4": {"Vzz_1e21_V_per_m2": 4.99, "asymmetry": 0.09, "isotope": "137Ba", "quadrupole_coupling_size_MHz": 28.5, "highest_NQR_line_MHz": 14.3}, "Ba5": {"Vzz_1e21_V_per_m2": 6.44, "asymmetry": 0.03, "isotope": "137Ba", "quadrupole_coupling_size_MHz": 36.8, "highest_NQR_line_MHz": 18.4}, "Ba6": {"Vzz_1e21_V_per_m2": 0.77, "asymmetry": 0.75, "isotope": "137Ba", "quadrupole_coupling_size_MHz": 4.38, "highest_NQR_line_MHz": 2.39}, "Ba7": {"Vzz_1e21_V_per_m2": -3.09, "asymmetry": 0.79, "isotope": "137Ba", "quadrupole_coupling_size_MHz": 17.6, "highest_NQR_line_MHz": 9.68}, "Ba8": {"Vzz_1e21_V_per_m2": 6.38, "asymmetry": 0.28, "isotope": "137Ba", "quadrupole_coupling_size_MHz": 36.4, "highest_NQR_line_MHz": 18.4}, "Ba9": {"Vzz_1e21_V_per_m2": 5.84, "asymmetry": 0.15, "isotope": "137Ba", "quadrupole_coupling_size_MHz": 33.4, "highest_NQR_line_MHz": 16.7}, "Ba10": {"Vzz_1e21_V_per_m2": 4.44, "asymmetry": 0.73, "isotope": "137Ba", "quadrupole_coupling_size_MHz": 25.3, "highest_NQR_line_MHz": 13.7}, "Rh1": {"Vzz_1e21_V_per_m2": 4.77, "asymmetry": 0.35}, "Rh2": {"Vzz_1e21_V_per_m2": 2.31, "asymmetry": 0.68}, "Rh3": {"Vzz_1e21_V_per_m2": 3.94, "asymmetry": 0.49}, "Au1": {"Vzz_1e21_V_per_m2": 13.7, "asymmetry": 0.49, "Vzz_axis": "at 35° to its shortest bond (to Ba)", "isotope": "197Au", "quadrupole_coupling_size_MHz": 181, "highest_NQR_line_MHz": 93.9}, "Au2": {"Vzz_1e21_V_per_m2": 14.5, "asymmetry": 0.39, "Vzz_axis": "along a", "isotope": "197Au", "quadrupole_coupling_size_MHz": 192, "highest_NQR_line_MHz": 98.1}, "Au3": {"Vzz_1e21_V_per_m2": 9.43, "asymmetry": 0.75, "Vzz_axis": "at 43° to its shortest bond (to Ba)", "isotope": "197Au", "quadrupole_coupling_size_MHz": 125, "highest_NQR_line_MHz": 67.9}, "Au4": {"Vzz_1e21_V_per_m2": -8.56, "asymmetry": 0.37, "Vzz_axis": "at 86° to its shortest bond (to Ba)", "isotope": "197Au", "quadrupole_coupling_size_MHz": 113, "highest_NQR_line_MHz": 57.9}}}, "ground_state": {"method": "r²SCAN", "program": "dft", "energy_above_hull_meV_per_atom": 26, "magnetic_order": "none"}, "notes_on_the_results": {"notes": ["By Löwdin's projections in the DFT code, Au1's d orbitals hold 9.72 electrons, and dxy + dx²−y² − (dxz + dyz)/2 − dz² is +0.02, with z along the axis of Vzz; Au2's d orbitals hold 9.72 electrons, and dxy + dx²−y² − (dxz + dyz)/2 − dz² is +0.02, with z along the axis of Vzz; Au3's d orbitals hold 9.71 electrons, and dxy + dx²−y² − (dxz + dyz)/2 − dz² is +0.01, with z along the axis of Vzz. These counts move charge from anions to cations, so they compare only between sites with like neighbours, and to about 0.03 electron. A positive imbalance makes Vzz more positive, but uneven p orbitals, which aren't counted, often outweigh it.", "The gradient at Au1, Au2, Au3 and Au4 is less sure than the known error says. Those of linear gold(I) were 11 to 38% too small, and those of square-planar gold(III) up to 1.9 mm/s off, most of all where the measured one is near zero.", "At Ba1, Ba2, Ba3, Ba4, Ba5, Ba6, Ba7, Ba8, Ba9, Ba10, Rh1, Rh2 and Rh3, a coarser mesh of k-points may change the gradient by up to a quarter, or by 0.04 × 10²¹ V/m² where it is small.", "Where the asymmetry is near 1, Vzz's sign and axis say little."]}, "run_times": {"this_property": ["r²SCAN single point with electric field gradients (23 atoms, 243 k-points): 70 s on 16 vCPUs (AMD EPYC).", "r²SCAN single point with electric field gradients on a coarser k-mesh as a check (23 atoms, 120 k-points): 88 s on 16 vCPUs (Intel Xeon).", "r²SCAN single point (23 atoms, 120 k-points): 2.6 min on 16 vCPUs (Intel Xeon).", "Together these used 84 vCPU-minutes."]}}